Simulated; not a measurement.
{"formula": "MgCoP2O7", "space_group": "P-1", "property": "relaxed structure and formation energy", "method": {"name": "r²SCAN+U (U = 2.3 eV on Co)", "program": "dft", "known_error": "On oxides and halides with a U in our tests, it missed measured formation enthalpies by 0.03 eV per atom and volumes by 1% on average. Its competing phases and elements may have used any of our builds. Put on one zero, their energies agreed within 0.13 meV per atom in nine of ten, but about one magnetic run in fifty ended in another state."}, "notes": ["A learned potential took the relaxation's first steps, and DFT finished it. No distortion of lower symmetry was looked for, except any that an order of spins or orbitals brings, so the crystal may be unstable against one.", "The hull is built from a list of measured and predicted phases of these elements, in the same method. Most of those were relaxed by a learned potential and then loosely by DFT, which in a few left the potential's cell as it was.", "The energies of the metals with a U, and of O₂, F₂ and Cl₂, each have a shift that is fitted to measured formation enthalpies.", "A label such as P1 counts that element's sites, in the structure's order.", "The formation energy is relative to hcp Mg, Co's fitted energy, black P (measured enthalpies usually start from red P or else from white P, which lies higher) and O₂'s fitted energy.", "Its gap is called direct or indirect in the zone of the magnetic cell, which is twice as large as the crystal's primitive cell and folds its bands.", "In our tests on oxides, the gap in r²SCAN with a U missed measured ones by 0.5 eV on average, and was about as often too wide as too narrow.", "r²SCAN+U can choose the wrong magnetic order, or give one to a crystal that really has none."], "caution": "Some of these results are doubtful; see the notes after them.", "structure": {"cell": {"a": 5.444, "b": 6.373, "c": 7.322, "alpha": 82.21, "beta": 86.87, "gamma": 71.97}, "sites": [["Mg", "2i", 0.1681, 0.3426, 0.3503], ["Co", "2i", 0.2476, 0.8365, 0.8041], ["P", "2i", 0.2696, 0.8043, 0.3856], ["P", "2i", 0.3064, 0.3139, 0.9077], ["O", "2i", 0.1107, 0.0448, 0.3291], ["O", "2i", 0.107, 0.6483, 0.4292], ["O", "2i", 0.1421, 0.5463, 0.8286], ["O", "2i", 0.1895, 0.1334, 0.889], ["O", "2i", 0.391, 0.3114, 0.1043], ["O", "2i", 0.4267, 0.727, 0.2051], ["O", "2i", 0.4526, 0.7835, 0.5427]], "relaxed_in": "r²SCAN+U (U = 2.3 eV on Co)", "before_relaxation": {"source": "a calculated one from the Alexandria database", "space_group": "P-1", "cell": {"a": 5.542, "b": 6.423, "c": 7.389, "alpha": 82.52, "beta": 87.26, "gamma": 71.76}, "sites": [["Mg", "2i", 0.1667, 0.3415, 0.3486], ["Co", "2i", 0.2526, 0.8366, 0.8], ["P", "2i", 0.2691, 0.8027, 0.3859], ["P", "2i", 0.3105, 0.3143, 0.9049], ["O", "2i", 0.1099, 0.0432, 0.3284], ["O", "2i", 0.1098, 0.6461, 0.4302], ["O", "2i", 0.1449, 0.5481, 0.829], ["O", "2i", 0.1981, 0.1339, 0.8805], ["O", "2i", 0.3914, 0.3087, 0.1032], ["O", "2i", 0.4248, 0.7225, 0.2063], ["O", "2i", 0.4515, 0.7845, 0.5427]]}}, "values": {"formation_energy_eV_per_atom": -2.499, "energy_above_hull_meV_per_atom": 1, "band_gap_eV": 3.76, "gap_is_direct": true, "least_direct_gap_eV": 3.76, "density_g_per_cm3": 3.57, "volume_Å3_per_atom": 10.88, "magnetic_order": "antiferromagnetic", "kind_of_order_is_decided_in_this_method": true, "net_moment_μB_per_formula_unit": 0.0, "dimensions_of_bonding": 3, "is_polar": false, "nearest_neighbours_Å": {"P–O": 1.5, "Co–O": 2.0, "Mg–O": 2.03}, "neighbours": {"Mg": "6 O at 2.03 to 2.14 Å [MgO₆ octahedron, angles 77 to 110°]", "Co": "5 O at 2.00 to 2.18 Å", "P1 and P2": "4 O at 1.50 to 1.60 Å", "O1, O3, O5 and O7": "1 P at 1.52 to 1.53 Å, 1 Mg at 2.04 to 2.12 Å and 1 Co at 2.01 to 2.18 Å", "O2": "1 P at 1.52 Å and 2 Mg at 2.03 and 2.14 Å", "O4": "1 P at 1.50 Å and 1 Co at 2.00 Å (P–O–Co 145°)", "O6": "2 P at 1.59 and 1.60 Å (147° apart)"}, "shortest_distances_of_other_pairs_Å": {"Mg–Co": 3.15, "Mg–Mg": 3.27}, "lowest_mixture_of_other_formulas": [{"formula": "Co2P2O7", "space_group": "P2_1/c", "share_of_atoms": 0.5, "formation_energy_eV_per_atom": -2.133, "structure_is_from": "the Materials Project"}, {"formula": "Mg2P2O7", "space_group": "P2_1/c", "share_of_atoms": 0.5, "formation_energy_eV_per_atom": -2.866, "structure_is_from": "the Materials Project"}], "energy_above_that_mixture_meV_per_atom": 1}, "notes_on_the_results": {"notes": ["Through its 6 O, Mg shares edges with 1 Mg and 2 Co, and corners with 6 P. Through its 5 O, Co shares edges with 2 Mg, and corners with 5 P. Through its 4 O, P1 shares corners with 4 Mg, 2 Co and 1 P (P–O–P 147°). Through its 4 O, P2 shares corners with 2 Mg, 3 Co and 1 P (P–O–P 147°).", "Another structure of this formula, one from the Materials Project in space group P2_1/c, lies 1 meV per atom above the crystal, which counts as a tie, and has nearly the same volume.", "Occupations of the d shells' natural orbitals, out of 1 for each spin, with U = 2.3 eV on Co: Co, majority 1.00 × 3, 0.99 × 2 and minority 1.00, 0.99, 0.12, 0.06, 0.04.", "The electrons with a U may settle in several states, and this is the lowest that a search found in this cell."]}, "run_times": {"relaxation_and_ground_state": ["The learned potential PET-OMat, first guess at the structure, which DFT may not use (22 atoms): 13 s on 4 vCPUs (AMD EPYC).", "r²SCAN+U single point, 26 runs (spin-polarised): from 9 s (22 atoms, 32 k-points, light settings) to 53 s (22 atoms, 180 k-points) on 16 vCPUs (AMD EPYC), summing to 7.5 min.", "r²SCAN+U single point, 4 runs (22 atoms, 24 k-points, light settings): from 10 s to 34 s (spin-polarised) on 4 vCPUs (AMD EPYC), summing to 94 s.", "r²SCAN+U search for the lowest filling of the orbitals (22 atoms, 12 k-points, spin-polarised, light settings): 6.7 min on 4 vCPUs (AMD EPYC).", "r²SCAN+U search for the lowest filling of the orbitals (44 atoms, 8 k-points, spin-polarised, light settings): 28 s on 16 vCPUs (AMD EPYC).", "r²SCAN+U relaxation (22 atoms, 48 k-points, spin-polarised, 7 steps): 30 s on 16 vCPUs (AMD EPYC).", "r²SCAN+U single point with band energies, 2 runs (44 atoms, 90 k-points, spin-polarised): 70 s (bands at 45 k-points) and 81 s (bands at 92 k-points) on 16 vCPUs (AMD EPYC).", "Together these used 3.5 vCPU-hours."]}}